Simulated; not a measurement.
{"material": "amorphous Nb₀.₆Zr₀.₄O₁.₆₇N₀.₄₂ on 4H-SiC", "family": "amorphous insulators on GaN and silicon carbide", "design": {"channel": "4H-SiC", "host": "Nb", "guest": "Zr", "share": 0.4, "nitrogen": 0.2}, "what": "one periodic stack of amorphous Nb₀.₆Zr₀.₄O₁.₆₇N₀.₄₂ and 4H-SiC(0001), with two interfaces", "formula": "Nb18Zr12C120H24N14O60Si120", "method": "Quenched from the melt with the learned potential PET-MAD, and partly relaxed in r²SCAN with the channel's inner planes held. The barriers use this stack's line-up, HSE06 edges for the channel, and dielectric-dependent PBE0 edges for the vibrating glass. The channel is two mirrored halves, whose backs are capped with hydrogen and face each other across a gap.", "check_against_measurements": {"summary": "Barriers for holes were compared with 18 photoemission values from three groups, mostly of simple oxides on GaN. A change of insulator within one group's values was 0.63 eV off, against 1.03 eV for predicting no change, but among the metal oxides alone it was hardly better than predicting no change. Barriers for electrons failed the same check (1.6 eV off, no better than no change), and oxynitrides, the interface's own dipole and the other properties are unchecked.", "properties": {"barrier for holes": {"bar": "missed, with an error in a change of 0.63 eV, where 0.5 was allowed and predicting no change gives 1.03", "least_change_taken_as_resolved": "0.65 eV"}}, "failed": {"barrier for electrons": "an error in a change of 1.63 eV, against a bar of 0.50 and 1.60 for predicting no change"}}, "known_limit": "Against 12 measured cases on GaN and SiC, ten of this method's conduction edges were within about 0.8 eV, as often high as low. MgO's was about 3 eV too low, and that of an oxide of Al and Ti 1.5 eV too high. So a change in the barrier for electrons between insulators was no better than predicting none.", "caveats": ["By our own rule, a cell is partly crystallised if its cations' strongest Bragg peak is over half a perfect crystal's. Glassy ones have 0.15 to 0.4 of it, and some lie between.", "The hybrid's gaps of these glasses can miss those of real films by about 2 eV either way. Silica's is 9.9 eV against a measured 8.9 (Afanas'ev and Stesmans, 2000), and MgO's barriers on GaN are 2.3 eV for holes and 0.1 for electrons, against a measured 1.2 and 2.8 (Supardan and colleagues, 2019)."], "quench_ps": 13.8, "partly_crystallised": false, "strongest_bragg_peak_of_the_cations": 0.318, "barriers_ev": {"electrons": -0.553, "holes": 1.239}, "r2scan_gap_at_one_k_point_ev": 1.454, "largest_force_left_ev_angstrom": 0.066, "structure_from_learned_potential": {"lattice_angstrom": [[9.228, 5.328, 0.0], [-9.228, 5.328, 0.0], [0.0, 0.0, 45.583]], "sites_fractional": [["Si", 0.9994, 0.4986, 0.6015], ["Si", 0.1668, 0.8345, 0.5991], ["Si", 0.0007, 0.9969, 0.6001], ["Si", 0.1646, 0.3325, 0.6011], ["Si", 0.3282, 0.6649, 0.6012], ["Si", 0.3328, 0.1682, 0.5995], ["Si", 0.5022, 0.5037, 0.6008], ["Si", 0.6659, 0.8368, 0.6007], ["Si", 0.5, 0.0053, 0.6023], ["Si", 0.6644, 0.3353, 0.6018], ["Si", 0.8345, 0.668, 0.6017], ["Si", 0.8315, 0.1656, 0.6015], ["C", 0.1647, 0.6652, 0.587], ["C", 0.3348, 0.0024, 0.5867], ["C", 0.1655, 0.1667, 0.587], ["C", 0.3327, 0.5001, 0.5878], ["C", 0.4965, 0.8347, 0.5882], ["C", 0.5001, 0.3361, 0.587], ["C", 0.6684, 0.6703, 0.5874], ["C", 0.8338, 0.0008, 0.5874], ["C", 0.6673, 0.1695, 0.5879], ["C", 0.8327, 0.5, 0.5881], ["C", 0.9986, 0.8317, 0.5863], ["C", 0.9979, 0.3319, 0.5874], ["Si", 0.1663, 0.666, 0.5458], ["Si", 0.3341, 0.0005, 0.5457], ["Si", 0.1664, 0.1668, 0.5457], ["Si", 0.3332, 0.5, 0.5461], ["Si", 0.499, 0.8336, 0.5463], ["Si", 0.5003, 0.334, 0.5458], ["Si", 0.6672, 0.6675, 0.546], ["Si", 0.8334, 0.0002, 0.5459], ["Si", 0.6669, 0.1674, 0.5463], ["Si", 0.8332, 0.4998, 0.5464], ["Si", 0.9992, 0.8327, 0.5455], ["Si", 0.9992, 0.3329, 0.5461], ["C", 0.1667, 0.5, 0.5323], ["C", 0.3333, 0.8333, 0.5323], ["C", 0.1667, 1.0, 0.5323], ["C", 0.3333, 0.3333, 0.5323], ["C", 0.5, 0.6667, 0.5323], ["C", 0.5, 0.1667, 0.5323], ["C", 0.6667, 0.5, 0.5323], ["C", 0.8333, 0.8333, 0.5323], ["C", 0.6667, 1.0, 0.5323], ["C", 0.8333, 0.3333, 0.5323], ["C", 0.0, 0.6667, 0.5323], ["C", 0.0, 0.1667, 0.5323], ["Si", 0.1667, 0.5, 0.4907], ["Si", 0.3333, 0.8333, 0.4907], ["Si", 0.1667, 1.0, 0.4907], ["Si", 0.3333, 0.3333, 0.4907], ["Si", 0.5, 0.6667, 0.4907], ["Si", 0.5, 0.1667, 0.4907], ["Si", 0.6667, 0.5, 0.4907], ["Si", 0.8333, 0.8333, 0.4907], ["Si", 0.6667, 1.0, 0.4907], ["Si", 0.8333, 0.3333, 0.4907], ["Si", 0.0, 0.6667, 0.4907], ["Si", 0.0, 0.1667, 0.4907], ["C", 0.1667, 0.6667, 0.4769], ["C", 0.3333, 0.0, 0.4769], ["C", 0.1667, 0.1667, 0.4769], ["C", 0.3333, 0.5, 0.4769], ["C", 0.5, 0.8333, 0.4769], ["C", 0.5, 0.3333, 0.4769], ["C", 0.6667, 0.6667, 0.4769], ["C", 0.8333, 0.0, 0.4769], ["C", 0.6667, 0.1667, 0.4769], ["C", 0.8333, 0.5, 0.4769], ["C", 0.0, 0.8333, 0.4769], ["C", 0.0, 0.3333, 0.4769], ["Si", 0.1667, 0.6667, 0.4355], ["Si", 0.3333, 0.0, 0.4355], ["Si", 0.1667, 0.1667, 0.4355], ["Si", 0.3333, 0.5, 0.4355], ["Si", 0.5, 0.8333, 0.4355], ["Si", 0.5, 0.3333, 0.4355], ["Si", 0.6667, 0.6667, 0.4355], ["Si", 0.8333, 0.0, 0.4355], ["Si", 0.6667, 0.1667, 0.4355], ["Si", 0.8333, 0.5, 0.4355], ["Si", 0.0, 0.8333, 0.4355], ["Si", 0.0, 0.3333, 0.4355], ["C", 1.0, 0.5, 0.4218], ["C", 0.1667, 0.8333, 0.4218], ["C", 0.0, 0.0, 0.4218], ["C", 0.1667, 0.3333, 0.4218], ["C", 0.3333, 0.6667, 0.4218], ["C", 0.3333, 0.1667, 0.4218], ["C", 0.5, 0.5, 0.4218], ["C", 0.6667, 0.8333, 0.4218], ["C", 0.5, 1.0, 0.4218], ["C", 0.6667, 0.3333, 0.4218], ["C", 0.8333, 0.6667, 0.4218], ["C", 0.8333, 0.1667, 0.4218], ["Si", 1.0, 0.5, 0.3802], ["Si", 0.1667, 0.8333, 0.3802], ["Si", 0.0, 0.0, 0.3802], ["Si", 0.1667, 0.3333, 0.3802], ["Si", 0.3333, 0.6667, 0.3802], ["Si", 0.3333, 0.1667, 0.3802], ["Si", 0.5, 0.5, 0.3802], ["Si", 0.6667, 0.8333, 0.3802], ["Si", 0.5, 1.0, 0.3802], ["Si", 0.6667, 0.3333, 0.3802], ["Si", 0.8333, 0.6667, 0.3802], ["Si", 0.8333, 0.1667, 0.3802], ["C", 0.1667, 0.6667, 0.3664], ["C", 0.3333, 0.0, 0.3664], ["C", 0.1667, 0.1667, 0.3664], ["C", 0.3333, 0.5, 0.3664], ["C", 0.5, 0.8333, 0.3664], ["C", 0.5, 0.3333, 0.3664], ["C", 0.6667, 0.6667, 0.3664], ["C", 0.8333, 0.0, 0.3664], ["C", 0.6667, 0.1667, 0.3664], ["C", 0.8333, 0.5, 0.3664], ["C", 0.0, 0.8333, 0.3664], ["C", 0.0, 0.3333, 0.3664], ["H", 0.1667, 0.6667, 0.3429], ["H", 0.3333, 0.0, 0.3429], ["H", 0.1667, 0.1667, 0.3429], ["H", 0.3333, 0.5, 0.3429], ["H", 0.5, 0.8333, 0.3429], ["H", 0.5, 0.3333, 0.3429], ["H", 0.6667, 0.6667, 0.3429], ["H", 0.8333, 0.0, 0.3429], ["H", 0.6667, 0.1667, 0.3429], ["H", 0.8333, 0.5, 0.3429], ["H", 0.0, 0.8333, 0.3429], ["H", 0.0, 0.3333, 0.3429], ["Si", 0.9974, 0.4993, 0.9986], ["Si", 0.1675, 0.8344, 0.0004], ["Si", 0.0018, 0.001, 0.9996], ["Si", 0.1666, 0.3319, 0.0005], ["Si", 0.3328, 0.6674, 0.9993], ["Si", 0.3357, 0.1659, 0.0008], ["Si", 0.5, 0.4968, 0.9998], ["Si", 0.6672, 0.8324, 0.9987], ["Si", 0.5023, 0.0008, 0.9988], ["Si", 0.6697, 0.3364, 0.9993], ["Si", 0.8337, 0.6658, 0.9996], ["Si", 0.8342, 0.1647, 0.9985], ["C", 0.1649, 0.665, 0.0131], ["C", 0.3353, 0.9994, 0.0139], ["C", 0.1687, 0.1659, 0.0142], ["C", 0.335, 0.5013, 0.0134], ["C", 0.5004, 0.8331, 0.0133], ["C", 0.5025, 0.3332, 0.014], ["C", 0.6666, 0.6654, 0.0127], ["C", 0.8338, 0.9994, 0.0134], ["C", 0.6687, 0.168, 0.0123], ["C", 0.8341, 0.5004, 0.0138], ["C", 0.9999, 0.8331, 0.0131], ["C", 0.9983, 0.3331, 0.0129], ["Si", 0.1662, 0.666, 0.0549], ["Si", 0.3339, 0.9998, 0.0552], ["Si", 0.1669, 0.1664, 0.0553], ["Si", 0.334, 0.5007, 0.055], ["Si", 0.5001, 0.8334, 0.0548], ["Si", 0.5006, 0.3335, 0.0553], ["Si", 0.6665, 0.6665, 0.0548], ["Si", 0.8333, 0.0001, 0.0548], ["Si", 0.6671, 0.1668, 0.0546], ["Si", 0.8335, 0.4999, 0.0551], ["Si", 0.9998, 0.8333, 0.0549], ["Si", 0.9991, 0.3332, 0.0547], ["C", 0.1667, 0.5, 0.0689], ["C", 0.3333, 0.8333, 0.0689], ["C", 0.1667, 1.0, 0.0689], ["C", 0.3333, 0.3333, 0.0689], ["C", 0.5, 0.6667, 0.0689], ["C", 0.5, 0.1667, 0.0689], ["C", 0.6667, 0.5, 0.0689], ["C", 0.8333, 0.8333, 0.0689], ["C", 0.6667, 1.0, 0.0689], ["C", 0.8333, 0.3333, 0.0689], ["C", 0.0, 0.6667, 0.0689], ["C", 0.0, 0.1667, 0.0689], ["Si", 0.1667, 0.5, 0.1105], ["Si", 0.3333, 0.8333, 0.1105], ["Si", 0.1667, 1.0, 0.1105], ["Si", 0.3333, 0.3333, 0.1105], ["Si", 0.5, 0.6667, 0.1105], ["Si", 0.5, 0.1667, 0.1105], ["Si", 0.6667, 0.5, 0.1105], ["Si", 0.8333, 0.8333, 0.1105], ["Si", 0.6667, 1.0, 0.1105], ["Si", 0.8333, 0.3333, 0.1105], ["Si", 0.0, 0.6667, 0.1105], ["Si", 0.0, 0.1667, 0.1105], ["C", 0.1667, 0.6667, 0.1243], ["C", 0.3333, 0.0, 0.1243], ["C", 0.1667, 0.1667, 0.1243], ["C", 0.3333, 0.5, 0.1243], ["C", 0.5, 0.8333, 0.1243], ["C", 0.5, 0.3333, 0.1243], ["C", 0.6667, 0.6667, 0.1243], ["C", 0.8333, 0.0, 0.1243], ["C", 0.6667, 0.1667, 0.1243], ["C", 0.8333, 0.5, 0.1243], ["C", 0.0, 0.8333, 0.1243], ["C", 0.0, 0.3333, 0.1243], ["Si", 0.1667, 0.6667, 0.1657], ["Si", 0.3333, 0.0, 0.1657], ["Si", 0.1667, 0.1667, 0.1657], ["Si", 0.3333, 0.5, 0.1657], ["Si", 0.5, 0.8333, 0.1657], ["Si", 0.5, 0.3333, 0.1657], ["Si", 0.6667, 0.6667, 0.1657], ["Si", 0.8333, 0.0, 0.1657], ["Si", 0.6667, 0.1667, 0.1657], ["Si", 0.8333, 0.5, 0.1657], ["Si", 0.0, 0.8333, 0.1657], ["Si", 0.0, 0.3333, 0.1657], ["C", 1.0, 0.5, 0.1794], ["C", 0.1667, 0.8333, 0.1794], ["C", 0.0, 0.0, 0.1794], ["C", 0.1667, 0.3333, 0.1794], ["C", 0.3333, 0.6667, 0.1794], ["C", 0.3333, 0.1667, 0.1794], ["C", 0.5, 0.5, 0.1794], ["C", 0.6667, 0.8333, 0.1794], ["C", 0.5, 1.0, 0.1794], ["C", 0.6667, 0.3333, 0.1794], ["C", 0.8333, 0.6667, 0.1794], ["C", 0.8333, 0.1667, 0.1794], ["Si", 1.0, 0.5, 0.2209], ["Si", 0.1667, 0.8333, 0.2209], ["Si", 0.0, 0.0, 0.2209], ["Si", 0.1667, 0.3333, 0.2209], ["Si", 0.3333, 0.6667, 0.2209], ["Si", 0.3333, 0.1667, 0.2209], ["Si", 0.5, 0.5, 0.2209], ["Si", 0.6667, 0.8333, 0.2209], ["Si", 0.5, 1.0, 0.2209], ["Si", 0.6667, 0.3333, 0.2209], ["Si", 0.8333, 0.6667, 0.2209], ["Si", 0.8333, 0.1667, 0.2209], ["C", 0.1667, 0.6667, 0.2348], ["C", 0.3333, 0.0, 0.2348], ["C", 0.1667, 0.1667, 0.2348], ["C", 0.3333, 0.5, 0.2348], ["C", 0.5, 0.8333, 0.2348], ["C", 0.5, 0.3333, 0.2348], ["C", 0.6667, 0.6667, 0.2348], ["C", 0.8333, 0.0, 0.2348], ["C", 0.6667, 0.1667, 0.2348], ["C", 0.8333, 0.5, 0.2348], ["C", 0.0, 0.8333, 0.2348], ["C", 0.0, 0.3333, 0.2348], ["H", 0.1667, 0.6667, 0.2583], ["H", 0.3333, 0.0, 0.2583], ["H", 0.1667, 0.1667, 0.2583], ["H", 0.3333, 0.5, 0.2583], ["H", 0.5, 0.8333, 0.2583], ["H", 0.5, 0.3333, 0.2583], ["H", 0.6667, 0.6667, 0.2583], ["H", 0.8333, 0.0, 0.2583], ["H", 0.6667, 0.1667, 0.2583], ["H", 0.8333, 0.5, 0.2583], ["H", 0.0, 0.8333, 0.2583], ["H", 0.0, 0.3333, 0.2583], ["N", 0.6665, 0.8389, 0.961], ["Nb", 0.4492, 0.1602, 0.6672], ["O", 0.0916, 0.9804, 0.7454], ["O", 0.182, 0.8413, 0.9644], ["Zr", 0.5016, 0.6832, 0.6628], ["N", 0.4973, 0.3985, 0.8571], ["O", 0.4456, 0.5797, 0.7488], ["O", 0.6075, 0.6202, 0.6903], ["N", 0.5204, 0.0335, 0.6399], ["O", 0.4089, 0.8188, 0.8433], ["N", 0.7933, 0.457, 0.7005], ["N", 0.0757, 0.5215, 0.7275], ["O", 0.5174, 0.8508, 0.686], ["O", 0.2439, 0.7938, 0.9048], ["Nb", 0.6678, 0.353, 0.8804], ["O", 0.2545, 0.1939, 0.7912], ["O", 0.6497, 0.2804, 0.8401], ["O", 0.1203, 0.3748, 0.9087], ["Zr", 0.7441, 0.4452, 0.8096], ["N", 0.4967, 0.3317, 0.6901], ["N", 0.2499, 0.2994, 0.7293], ["Nb", 0.6331, 0.3081, 0.7279], ["O", 0.5192, 0.5229, 0.6366], ["O", 0.0081, 0.9924, 0.636], ["Nb", 0.0873, 0.5811, 0.7736], ["O", 0.2972, 0.0089, 0.6854], ["O", 0.833, 0.1526, 0.9618], ["O", 0.7532, 0.6336, 0.7981], ["O", 0.0773, 0.0585, 0.6893], ["O", 0.8346, 0.6537, 0.9635], ["O", 0.2398, 0.4883, 0.856], ["Nb", 0.4334, 0.4684, 0.7159], ["O", 0.1258, 0.4163, 0.7733], ["O", 0.3545, 0.1704, 0.9649], ["Nb", 0.963, 0.6173, 0.7163], ["N", 0.8425, 0.3905, 0.8981], ["O", 0.395, 0.0661, 0.816], ["O", 0.231, 0.2172, 0.8474], ["O", 0.6618, 0.4753, 0.9146], ["Nb", 0.9736, 0.7107, 0.8675], ["O", 0.01, 0.4944, 0.6372], ["O", 0.0405, 0.3283, 0.6898], ["N", 0.3544, 0.3267, 0.9146], ["Nb", 0.2917, 0.8628, 0.8201], ["Zr", 0.0208, 0.3946, 0.8742], ["N", 0.7442, 0.798, 0.7472], ["Zr", 0.1407, 0.5314, 0.6713], ["Nb", 0.3314, 0.384, 0.8747], ["O", 0.9767, 0.502, 0.9621], ["Nb", 0.2599, 0.1491, 0.7532], ["O", 0.3179, 0.649, 0.6378], ["O", 0.4351, 0.1605, 0.7419], ["N", 0.1619, 0.3291, 0.9637], ["O", 0.8334, 0.6625, 0.6377], ["Zr", 0.6895, 0.5096, 0.667], ["O", 0.9254, 0.7761, 0.6995], ["O", 0.7283, 0.3378, 0.762], ["Nb", 0.402, 0.2466, 0.8253], ["O", 0.6749, 0.3533, 0.9627], ["O", 0.0075, 0.0118, 0.964], ["O", 0.5024, 0.8604, 0.9112], ["O", 0.951, 0.4955, 0.804], ["O", 0.167, 0.8403, 0.634], ["O", 0.617, 0.1562, 0.6945], ["O", 0.3298, 0.5313, 0.6891], ["N", 0.506, 0.9966, 0.9606], ["O", 0.9091, 0.8456, 0.8618], ["O", 0.6542, 0.844, 0.6366], ["O", 0.407, 0.5826, 0.8986], ["Nb", 0.8498, 0.5289, 0.9355], ["O", 0.9658, 0.6581, 0.7561], ["O", 0.9528, 0.6861, 0.9087], ["O", 0.4875, 0.4771, 0.9633], ["O", 0.1245, 0.8345, 0.8383], ["O", 0.527, 0.3722, 0.7967], ["Zr", 0.3218, 0.4865, 0.9396], ["O", 0.9452, 0.208, 0.8534], ["Nb", 0.3298, 0.834, 0.942], ["Zr", 0.9103, 0.9525, 0.7226], ["O", 0.8124, 0.5509, 0.852], ["O", 0.0946, 0.1041, 0.9018], ["O", 0.5269, 0.2005, 0.9045], ["O", 0.6496, 0.3413, 0.6379], ["O", 0.8254, 0.0453, 0.9082], ["Zr", 0.0203, 0.1646, 0.9372], ["O", 0.1523, 0.3246, 0.6368], ["O", 0.3386, 0.1708, 0.6354], ["O", 0.0978, 0.6131, 0.8656], ["N", 0.3236, 0.6689, 0.9607], ["Zr", 0.0038, 0.1569, 0.6635], ["O", 0.9382, 0.1486, 0.7398], ["N", 0.2486, 0.7555, 0.7851], ["O", 0.1076, 0.6982, 0.6837], ["Nb", 0.4851, 0.2994, 0.9361], ["Zr", 0.0911, 0.8879, 0.6693], ["Nb", 0.6409, 0.6345, 0.7667], ["O", 0.6049, 0.476, 0.7393], ["Nb", 0.0846, 0.3368, 0.7357], ["O", 0.815, 0.0164, 0.6873], ["Zr", 0.3266, 0.697, 0.8788], ["Nb", 0.6476, 0.0268, 0.6698], ["O", 0.8277, 0.1493, 0.6379], ["Zr", 0.9465, 0.0434, 0.8736], ["Nb", 0.6591, 0.9707, 0.9377]]}, "structure_after_r2scan": {"lattice_angstrom": [[9.228, 5.328, 0.0], [-9.228, 5.328, 0.0], [0.0, 0.0, 45.583]], "sites_fractional": [["Si", 0.0003, 0.4994, 0.6018], ["Si", 0.1679, 0.8349, 0.5995], ["Si", 0.0018, 0.9975, 0.6003], ["Si", 0.1662, 0.3339, 0.6012], ["Si", 0.3295, 0.6656, 0.6013], ["Si", 0.3333, 0.1684, 0.5998], ["Si", 0.5031, 0.504, 0.601], ["Si", 0.6674, 0.8377, 0.6008], ["Si", 0.5011, 0.0056, 0.6025], ["Si", 0.6651, 0.3354, 0.6018], ["Si", 0.8357, 0.6688, 0.6015], ["Si", 0.833, 0.1666, 0.6015], ["C", 0.1658, 0.666, 0.5873], ["C", 0.3355, 0.0027, 0.587], ["C", 0.1665, 0.1675, 0.5873], ["C", 0.334, 0.501, 0.5879], ["C", 0.4978, 0.835, 0.5885], ["C", 0.5004, 0.3361, 0.5873], ["C", 0.6692, 0.6708, 0.5876], ["C", 0.835, 0.0014, 0.5876], ["C", 0.6683, 0.1699, 0.5881], ["C", 0.8334, 0.5003, 0.5884], ["C", 1.0, 0.8325, 0.5866], ["C", 0.9991, 0.333, 0.5876], ["Si", 0.1664, 0.6661, 0.5459], ["Si", 0.3343, 0.0005, 0.5458], ["Si", 0.1665, 0.1668, 0.5459], ["Si", 0.3334, 0.5, 0.5462], ["Si", 0.499, 0.8336, 0.5464], ["Si", 0.5002, 0.334, 0.5459], ["Si", 0.6674, 0.6676, 0.5461], ["Si", 0.8337, 0.0001, 0.546], ["Si", 0.6671, 0.1675, 0.5463], ["Si", 0.8333, 0.4997, 0.5464], ["Si", 0.9994, 0.8328, 0.5456], ["Si", 0.9994, 0.333, 0.5462], ["C", 0.1667, 0.5, 0.5323], ["C", 0.3333, 0.8333, 0.5323], ["C", 0.1667, 1.0, 0.5323], ["C", 0.3333, 0.3333, 0.5323], ["C", 0.5, 0.6667, 0.5323], ["C", 0.5, 0.1667, 0.5323], ["C", 0.6667, 0.5, 0.5323], ["C", 0.8333, 0.8333, 0.5323], ["C", 0.6667, 1.0, 0.5323], ["C", 0.8333, 0.3333, 0.5323], ["C", 0.0, 0.6667, 0.5323], ["C", 0.0, 0.1667, 0.5323], ["Si", 0.1667, 0.5, 0.4907], ["Si", 0.3333, 0.8333, 0.4907], ["Si", 0.1667, 1.0, 0.4907], ["Si", 0.3333, 0.3333, 0.4907], ["Si", 0.5, 0.6667, 0.4907], ["Si", 0.5, 0.1667, 0.4907], ["Si", 0.6667, 0.5, 0.4907], ["Si", 0.8333, 0.8333, 0.4907], ["Si", 0.6667, 1.0, 0.4907], ["Si", 0.8333, 0.3333, 0.4907], ["Si", 0.0, 0.6667, 0.4907], ["Si", 0.0, 0.1667, 0.4907], ["C", 0.1667, 0.6667, 0.4769], ["C", 0.3333, 0.0, 0.4769], ["C", 0.1667, 0.1667, 0.4769], ["C", 0.3333, 0.5, 0.4769], ["C", 0.5, 0.8333, 0.4769], ["C", 0.5, 0.3333, 0.4769], ["C", 0.6667, 0.6667, 0.4769], ["C", 0.8333, 0.0, 0.4769], ["C", 0.6667, 0.1667, 0.4769], ["C", 0.8333, 0.5, 0.4769], ["C", 0.0, 0.8333, 0.4769], ["C", 0.0, 0.3333, 0.4769], ["Si", 0.1667, 0.6667, 0.4355], ["Si", 0.3333, 0.0, 0.4355], ["Si", 0.1667, 0.1667, 0.4355], ["Si", 0.3333, 0.5, 0.4355], ["Si", 0.5, 0.8333, 0.4355], ["Si", 0.5, 0.3333, 0.4355], ["Si", 0.6667, 0.6667, 0.4355], ["Si", 0.8333, 0.0, 0.4355], ["Si", 0.6667, 0.1667, 0.4355], ["Si", 0.8333, 0.5, 0.4355], ["Si", 0.0, 0.8333, 0.4355], ["Si", 0.0, 0.3333, 0.4355], ["C", 1.0, 0.5, 0.4218], ["C", 0.1667, 0.8333, 0.4218], ["C", 0.0, 0.0, 0.4218], ["C", 0.1667, 0.3333, 0.4218], ["C", 0.3333, 0.6667, 0.4218], ["C", 0.3333, 0.1667, 0.4218], ["C", 0.5, 0.5, 0.4218], ["C", 0.6667, 0.8333, 0.4218], ["C", 0.5, 1.0, 0.4218], ["C", 0.6667, 0.3333, 0.4218], ["C", 0.8333, 0.6667, 0.4218], ["C", 0.8333, 0.1667, 0.4218], ["Si", 1.0, 0.5, 0.3802], ["Si", 0.1667, 0.8333, 0.3802], ["Si", 0.0, 0.0, 0.3802], ["Si", 0.1667, 0.3333, 0.3802], ["Si", 0.3333, 0.6667, 0.3802], ["Si", 0.3333, 0.1667, 0.3802], ["Si", 0.5, 0.5, 0.3802], ["Si", 0.6667, 0.8333, 0.3802], ["Si", 0.5, 1.0, 0.3802], ["Si", 0.6667, 0.3333, 0.3802], ["Si", 0.8333, 0.6667, 0.3802], ["Si", 0.8333, 0.1667, 0.3802], ["C", 0.1667, 0.6667, 0.3664], ["C", 0.3333, 0.0, 0.3664], ["C", 0.1667, 0.1667, 0.3664], ["C", 0.3333, 0.5, 0.3664], ["C", 0.5, 0.8333, 0.3664], ["C", 0.5, 0.3333, 0.3664], ["C", 0.6667, 0.6667, 0.3664], ["C", 0.8333, 0.0, 0.3664], ["C", 0.6667, 0.1667, 0.3664], ["C", 0.8333, 0.5, 0.3664], ["C", 0.0, 0.8333, 0.3664], ["C", 0.0, 0.3333, 0.3664], ["H", 0.1667, 0.6667, 0.3429], ["H", 0.3333, 0.0, 0.3429], ["H", 0.1667, 0.1667, 0.3429], ["H", 0.3333, 0.5, 0.3429], ["H", 0.5, 0.8333, 0.3429], ["H", 0.5, 0.3333, 0.3429], ["H", 0.6667, 0.6667, 0.3429], ["H", 0.8333, 0.0, 0.3429], ["H", 0.6667, 0.1667, 0.3429], ["H", 0.8333, 0.5, 0.3429], ["H", 0.0, 0.8333, 0.3429], ["H", 0.0, 0.3333, 0.3429], ["Si", 0.9956, 0.4972, 0.9993], ["Si", 0.1664, 0.833, 0.0009], ["Si", 0.0004, 0.9998, 0.9998], ["Si", 0.1647, 0.3296, 0.0009], ["Si", 0.3309, 0.6655, 0.0001], ["Si", 0.3343, 0.1643, 0.0014], ["Si", 0.4981, 0.4949, 0.0001], ["Si", 0.6654, 0.8309, 0.9995], ["Si", 0.4997, 0.9983, 0.9995], ["Si", 0.6676, 0.3342, 0.9998], ["Si", 0.8322, 0.6641, 0.9999], ["Si", 0.8322, 0.1627, 0.999], ["C", 0.1632, 0.6636, 0.0135], ["C", 0.3336, 0.9981, 0.0143], ["C", 0.1675, 0.1643, 0.0144], ["C", 0.3333, 0.4993, 0.0136], ["C", 0.4988, 0.8315, 0.0138], ["C", 0.501, 0.3319, 0.0142], ["C", 0.6652, 0.6636, 0.0128], ["C", 0.8327, 0.998, 0.0137], ["C", 0.667, 0.1664, 0.0126], ["C", 0.8323, 0.4988, 0.0141], ["C", 0.9986, 0.8318, 0.0131], ["C", 0.9968, 0.3313, 0.0132], ["Si", 0.1658, 0.6657, 0.055], ["Si", 0.3336, 0.9996, 0.0554], ["Si", 0.1667, 0.166, 0.0554], ["Si", 0.3336, 0.5002, 0.0551], ["Si", 0.4998, 0.833, 0.055], ["Si", 0.5004, 0.3333, 0.0554], ["Si", 0.6662, 0.6661, 0.0548], ["Si", 0.8331, 0.9998, 0.0549], ["Si", 0.6668, 0.1666, 0.0547], ["Si", 0.8331, 0.4996, 0.0553], ["Si", 0.9995, 0.833, 0.055], ["Si", 0.9988, 0.3328, 0.0549], ["C", 0.1667, 0.5, 0.0689], ["C", 0.3333, 0.8333, 0.0689], ["C", 0.1667, 1.0, 0.0689], ["C", 0.3333, 0.3333, 0.0689], ["C", 0.5, 0.6667, 0.0689], ["C", 0.5, 0.1667, 0.0689], ["C", 0.6667, 0.5, 0.0689], ["C", 0.8333, 0.8333, 0.0689], ["C", 0.6667, 1.0, 0.0689], ["C", 0.8333, 0.3333, 0.0689], ["C", 0.0, 0.6667, 0.0689], ["C", 0.0, 0.1667, 0.0689], ["Si", 0.1667, 0.5, 0.1105], ["Si", 0.3333, 0.8333, 0.1105], ["Si", 0.1667, 1.0, 0.1105], ["Si", 0.3333, 0.3333, 0.1105], ["Si", 0.5, 0.6667, 0.1105], ["Si", 0.5, 0.1667, 0.1105], ["Si", 0.6667, 0.5, 0.1105], ["Si", 0.8333, 0.8333, 0.1105], ["Si", 0.6667, 1.0, 0.1105], ["Si", 0.8333, 0.3333, 0.1105], ["Si", 0.0, 0.6667, 0.1105], ["Si", 0.0, 0.1667, 0.1105], ["C", 0.1667, 0.6667, 0.1243], ["C", 0.3333, 0.0, 0.1243], ["C", 0.1667, 0.1667, 0.1243], ["C", 0.3333, 0.5, 0.1243], ["C", 0.5, 0.8333, 0.1243], ["C", 0.5, 0.3333, 0.1243], ["C", 0.6667, 0.6667, 0.1243], ["C", 0.8333, 0.0, 0.1243], ["C", 0.6667, 0.1667, 0.1243], ["C", 0.8333, 0.5, 0.1243], ["C", 0.0, 0.8333, 0.1243], ["C", 0.0, 0.3333, 0.1243], ["Si", 0.1667, 0.6667, 0.1657], ["Si", 0.3333, 0.0, 0.1657], ["Si", 0.1667, 0.1667, 0.1657], ["Si", 0.3333, 0.5, 0.1657], ["Si", 0.5, 0.8333, 0.1657], ["Si", 0.5, 0.3333, 0.1657], ["Si", 0.6667, 0.6667, 0.1657], ["Si", 0.8333, 0.0, 0.1657], ["Si", 0.6667, 0.1667, 0.1657], ["Si", 0.8333, 0.5, 0.1657], ["Si", 0.0, 0.8333, 0.1657], ["Si", 0.0, 0.3333, 0.1657], ["C", 1.0, 0.5, 0.1794], ["C", 0.1667, 0.8333, 0.1794], ["C", 0.0, 0.0, 0.1794], ["C", 0.1667, 0.3333, 0.1794], ["C", 0.3333, 0.6667, 0.1794], ["C", 0.3333, 0.1667, 0.1794], ["C", 0.5, 0.5, 0.1794], ["C", 0.6667, 0.8333, 0.1794], ["C", 0.5, 1.0, 0.1794], ["C", 0.6667, 0.3333, 0.1794], ["C", 0.8333, 0.6667, 0.1794], ["C", 0.8333, 0.1667, 0.1794], ["Si", 1.0, 0.5, 0.2209], ["Si", 0.1667, 0.8333, 0.2209], ["Si", 0.0, 0.0, 0.2209], ["Si", 0.1667, 0.3333, 0.2209], ["Si", 0.3333, 0.6667, 0.2209], ["Si", 0.3333, 0.1667, 0.2209], ["Si", 0.5, 0.5, 0.2209], ["Si", 0.6667, 0.8333, 0.2209], ["Si", 0.5, 1.0, 0.2209], ["Si", 0.6667, 0.3333, 0.2209], ["Si", 0.8333, 0.6667, 0.2209], ["Si", 0.8333, 0.1667, 0.2209], ["C", 0.1667, 0.6667, 0.2348], ["C", 0.3333, 0.0, 0.2348], ["C", 0.1667, 0.1667, 0.2348], ["C", 0.3333, 0.5, 0.2348], ["C", 0.5, 0.8333, 0.2348], ["C", 0.5, 0.3333, 0.2348], ["C", 0.6667, 0.6667, 0.2348], ["C", 0.8333, 0.0, 0.2348], ["C", 0.6667, 0.1667, 0.2348], ["C", 0.8333, 0.5, 0.2348], ["C", 0.0, 0.8333, 0.2348], ["C", 0.0, 0.3333, 0.2348], ["H", 0.1667, 0.6667, 0.2583], ["H", 0.3333, 0.0, 0.2583], ["H", 0.1667, 0.1667, 0.2583], ["H", 0.3333, 0.5, 0.2583], ["H", 0.5, 0.8333, 0.2583], ["H", 0.5, 0.3333, 0.2583], ["H", 0.6667, 0.6667, 0.2583], ["H", 0.8333, 0.0, 0.2583], ["H", 0.6667, 0.1667, 0.2583], ["H", 0.8333, 0.5, 0.2583], ["H", 0.0, 0.8333, 0.2583], ["H", 0.0, 0.3333, 0.2583], ["N", 0.6642, 0.8382, 0.9619], ["Nb", 0.4561, 0.1634, 0.6667], ["O", 0.0984, 0.9855, 0.746], ["O", 0.1828, 0.8391, 0.965], ["Zr", 0.5056, 0.6845, 0.6626], ["N", 0.5056, 0.4094, 0.8585], ["O", 0.458, 0.5901, 0.7486], ["O", 0.6153, 0.6241, 0.6899], ["N", 0.5219, 0.0316, 0.6404], ["O", 0.412, 0.8158, 0.8439], ["N", 0.8001, 0.4643, 0.7007], ["N", 0.0805, 0.5231, 0.7276], ["O", 0.527, 0.8526, 0.6867], ["O", 0.2375, 0.7814, 0.9052], ["Nb", 0.6652, 0.3514, 0.8807], ["O", 0.2642, 0.1888, 0.7918], ["O", 0.6326, 0.2788, 0.8392], ["O", 0.1127, 0.3728, 0.9103], ["Zr", 0.7503, 0.4478, 0.8088], ["N", 0.5044, 0.3341, 0.691], ["N", 0.2635, 0.3077, 0.7311], ["Nb", 0.642, 0.3121, 0.7271], ["O", 0.5202, 0.5226, 0.637], ["O", 0.0104, 0.9942, 0.6364], ["Nb", 0.0903, 0.5791, 0.7736], ["O", 0.3063, 0.0142, 0.6861], ["O", 0.829, 0.1496, 0.9624], ["O", 0.7617, 0.6351, 0.7985], ["O", 0.0874, 0.0668, 0.6895], ["O", 0.8315, 0.6495, 0.9637], ["O", 0.2374, 0.4775, 0.857], ["Nb", 0.4433, 0.4753, 0.7161], ["O", 0.1291, 0.4152, 0.7733], ["O", 0.3543, 0.1684, 0.9655], ["Nb", 0.9725, 0.6231, 0.7166], ["N", 0.8363, 0.3821, 0.8986], ["O", 0.4045, 0.0654, 0.8155], ["O", 0.2461, 0.2129, 0.8479], ["O", 0.6578, 0.4698, 0.9151], ["Nb", 0.9779, 0.7046, 0.8682], ["O", 0.0101, 0.496, 0.6376], ["O", 0.049, 0.3308, 0.6899], ["N", 0.3483, 0.3201, 0.9155], ["Nb", 0.2998, 0.865, 0.8205], ["Zr", 0.0186, 0.3861, 0.8745], ["N", 0.7602, 0.8044, 0.7489], ["Zr", 0.145, 0.5332, 0.6706], ["Nb", 0.3319, 0.376, 0.875], ["O", 0.9728, 0.4969, 0.9628], ["Nb", 0.2697, 0.152, 0.7534], ["O", 0.3214, 0.6517, 0.6382], ["O", 0.4474, 0.1677, 0.7426], ["N", 0.1578, 0.3245, 0.9641], ["O", 0.836, 0.6647, 0.6377], ["Zr", 0.6955, 0.5127, 0.6664], ["O", 0.9376, 0.7844, 0.7], ["O", 0.7344, 0.3433, 0.7619], ["Nb", 0.4186, 0.2512, 0.8256], ["O", 0.6716, 0.3498, 0.9632], ["O", 0.0055, 0.0116, 0.9643], ["O", 0.4955, 0.8534, 0.9119], ["O", 0.9567, 0.4943, 0.8045], ["O", 0.1691, 0.84, 0.6345], ["O", 0.6255, 0.1596, 0.6943], ["O", 0.3361, 0.5363, 0.6899], ["N", 0.5019, 0.993, 0.9612], ["O", 0.9099, 0.8348, 0.8631], ["O", 0.6585, 0.8464, 0.637], ["O", 0.4021, 0.5761, 0.8997], ["Nb", 0.8461, 0.5228, 0.9363], ["O", 0.9749, 0.6627, 0.7565], ["O", 0.9512, 0.6787, 0.9094], ["O", 0.4836, 0.4743, 0.9636], ["O", 0.1381, 0.8352, 0.8411], ["O", 0.5316, 0.3838, 0.7971], ["Zr", 0.3175, 0.4833, 0.9402], ["O", 0.9406, 0.198, 0.8541], ["Nb", 0.3267, 0.8276, 0.9422], ["Zr", 0.9191, 0.9585, 0.7228], ["O", 0.8176, 0.5437, 0.852], ["O", 0.0844, 0.1031, 0.9007], ["O", 0.5243, 0.1963, 0.9046], ["O", 0.6498, 0.3397, 0.6383], ["O", 0.8167, 0.038, 0.909], ["Zr", 0.0145, 0.1619, 0.9376], ["O", 0.1563, 0.3294, 0.6371], ["O", 0.3382, 0.1691, 0.636], ["O", 0.0971, 0.6031, 0.8662], ["N", 0.3213, 0.6658, 0.9616], ["Zr", 0.0091, 0.1595, 0.6631], ["O", 0.9461, 0.1531, 0.7403], ["N", 0.2515, 0.75, 0.7863], ["O", 0.1171, 0.7026, 0.6842], ["Nb", 0.4809, 0.2932, 0.9361], ["Zr", 0.1006, 0.895, 0.6693], ["Nb", 0.6489, 0.639, 0.7669], ["O", 0.6156, 0.4836, 0.7394], ["Nb", 0.0938, 0.3398, 0.7353], ["O", 0.8224, 0.021, 0.6876], ["Zr", 0.3241, 0.6899, 0.879], ["Nb", 0.6528, 0.0275, 0.6695], ["O", 0.8311, 0.1522, 0.6382], ["Zr", 0.9284, 0.0278, 0.8743], ["Nb", 0.6527, 0.9661, 0.9385]]}, "definitions": "The barrier for holes is the channel's valence edge less the insulator's, and that for electrons is the insulator's conduction edge less the channel's. By our own rule, the glass's valence edge passes over one filled level for every 20 anions, which in oxides usually puts it 0.2 to 0.7 eV under the highest, and with nitrogen can put it further. Its conduction edge passes over up to as many empty levels that are spread over fewer than ten atoms.", "run_times": ["r²SCAN and HSE06 on the channel's crystal (8 atoms): 8 s on 16 vCPUs (Intel Xeon).", "melt, quench and vibrations of the glass with PET-MAD, 6 runs (102 atoms): 4,141 to 4,294 s each on 4 vCPUs (AMD EPYC).", "r²SCAN relaxation of the glass in the DFT code, 6 runs (102 atoms): 240 to 1,020 s each on 16 vCPUs (Intel Xeon).", "levels of the glass in the DFT code, once with HSE06 and twice with dielectric-dependent PBE0, 6 runs (102 atoms): 253 to 1,214 s each on 16 vCPUs (AMD EPYC, Intel Xeon).", "melt and quench of the insulator on the channel with PET-MAD, 10 runs (272 atoms): 1,066 to 2,393 s each on 16 vCPUs (AMD EPYC, Intel Xeon).", "r²SCAN relaxation of the stack in the DFT code, 10 runs (368 atoms): 177 to 637 s each on 16 vCPUs (AMD EPYC, Intel Xeon)."]}